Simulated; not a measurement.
{"material": "amorphous SiO₂/largely crystalline HfO₂ with an oxide layer of 75% In and 25% V", "family": "dipole layers between amorphous silica and largely crystalline hafnia", "design": {"dopant": "In", "codopant": "V", "share": 25}, "added_cations_1e14_per_cm2": {"In": 5.44, "V": 1.81}, "method": "Learned potentials made this structure. NEP89 quenched the two films, and PET-MAD relaxed them, and then, with every mass set to 25 u, melted the middle of the stack at 5000 K, held it at 3200 K for 4.5 ps, cooled it to 1400 K in 9 ps and then to 100 K, and relaxed it. r²SCAN at 500 eV (PAW, Γ point, dipole correction) then relaxed it for up to 12 steps, towards 0.12 eV/Å. Atoms tagged 0 stayed where the potentials put them, and those tagged 2 moved as one body. The undoped stacks' and crystalline oxides' values were calculated beforehand in the DFT code, with the same PAW files. A threshold shift is the vacuum step of a blank, which is the same stack with a layer of HfO₂, less this stack's.", "check_against_measurements": "This method missed its check: for six elements, differences between mean shifts were 0.32 V off, where 0.25 was allowed and predicting no change gives 0.44. That supports a large change's direction, and not its size. The other quantities are unchecked. No measured shift was compared for In. No measured shift was compared for V.", "limits": "There is no silicon channel, gate metal or fixed charge, and the layer was put at the interface by hand. The potentials have no explicit long-range electrostatics. PET-MAD's energies favour large dipoles more than r²SCAN's do, so it probably exaggerates differences between layers. The slab's free faces can set its gap. The melt's height is fixed by an assumed volume for each oxide, which the added thickness mostly repeats.", "note": "This is one small glass. Its step scatters from glass to glass by 0.6 to 1.2 V, depending on the layer, so only the mean of many is a prediction. A state's shares are as the DFT code divides it among the atoms, and another division would give other shares.", "zero_of_the_shifts": "The blank only adds HfO₂ to HfO₂, which should shift nothing, yet its vacuum step lies 0.26 ± 0.05 V from that of the stack with no layer, for an unknown cause. So the zero of these shifts is unsure by about that much, and those from the blank were mostly more negative than the measured ones. This layer's mean shift is negative from the blank and positive from the stack with no layer, so the calculation doesn't show which way it moves a threshold.", "threshold_shift_of_all_cells_V": {"mean": -0.093, "standard_error": 0.066, "cells": 123, "mean_from_the_stack_with_no_layer": 0.174}, "r2SCAN": {"vacuum_step_hafnia_less_silica_eV": -2.236, "slab_gap_eV": 2.13, "highest_filled_state_shares": {"Si": 0.03, "O": 0.95, "Hf": 0.0, "In": 0.02, "V": 0.0}, "lowest_empty_state_shares": {"Si": 0.0, "O": 0.25, "Hf": 0.02, "In": 0.02, "V": 0.71}, "threshold_shift_V": 0.969, "largest_force_left_eV_per_angstrom": 0.051, "dopants": {"In": {"effective_coordination_number": 5.07, "oxygen_bond_angstrom": 2.143, "share_of_its_oxygens_on_Si": 0.39, "share_of_its_oxygens_on_Hf": 0.57}, "V": {"effective_coordination_number": 3.61, "oxygen_bond_angstrom": 1.731, "share_of_its_oxygens_on_Si": 0.12, "share_of_its_oxygens_on_Hf": 0.62}}, "Si_O_Si_bridges": 42, "oxygens_on_one_Si": 12, "O_O_bonds": 0}, "structure_from_the_learned_potentials": {"cell_angstrom": [10.5, 10.5, 29.0], "elements": "Si O Si O O O O O O Si O O Si O O O Si O O O Si O O O Si O O O O O Si O Si Si Si Si Si Si O O O O O Si Si O O O Si O O Si O Si Si O O Si O Si O O O O Si O O O O O Si O O O O Hf O O O O Hf O O Hf O Hf Hf O O O O O Hf O Hf O Hf O Hf Hf Hf O Hf O Hf O Hf O Hf O O Hf O O Hf O Hf O O O O O O Hf Hf Hf Hf O O O O Hf O O O O O O O O O Hf O O O O In V In O O O In O In In O O O V O In O O O O", "tags": "1101011001111011100000001111101011110001110010010010100110011011100100011222211212221212111121121112121222112221121122111211122112222222111122121111111111111111111111", "positions_angstrom": [[8.278, 3.136, 11.574], [9.866, 2.84, 11.558], [9.562, 9.841, 6.359], [1.215, 7.16, 11.043], [8.583, 8.67, 5.751], [4.645, 3.203, 16.647], [1.703, 1.612, 11.682], [3.155, 3.699, 7.914], [9.185, 4.072, 5.655], [1.871, 5.163, 13.277], [0.602, 6.135, 13.536], [3.174, 0.619, 9.68], [7.923, 8.04, 9.539], [2.905, 9.26, 7.647], [3.777, 8.565, 9.967], [5.556, 3.562, 9.301], [2.751, 9.575, 9.247], [1.441, 1.63, 7.35], [7.373, 2.01, 5.834], [2.531, 6.176, 7.364], [7.741, 3.559, 6.286], [5.068, 5.57, 7.644], [2.299, 7.861, 5.424], [6.284, 1.317, 8.105], [3.203, 1.402, 11.104], [1.229, 3.072, 9.636], [9.534, 7.741, 9.527], [6.215, 7.932, 15.066], [9.953, 8.994, 11.785], [8.574, 0.166, 7.376], [7.355, 7.61, 13.965], [7.752, 3.458, 7.941], [4.198, 10.243, 13.521], [6.812, 2.618, 8.963], [4.644, 4.154, 10.474], [8.439, 9.653, 11.869], [7.122, 0.737, 6.849], [2.515, 6.272, 5.747], [0.587, 4.054, 7.37], [4.08, 0.598, 12.179], [7.519, 8.814, 12.914], [3.635, 5.336, 9.835], [2.121, 0.061, 5.446], [1.067, 1.28, 5.781], [6.975, 5.77, 11.532], [4.037, 5.784, 5.27], [10.129, 0.573, 5.447], [1.188, 9.391, 9.716], [3.575, 5.255, 8.199], [0.416, 9.106, 6.871], [7.515, 3.055, 12.989], [7.108, 8.424, 6.45], [8.142, 4.726, 11.183], [5.492, 5.781, 6.084], [1.964, 9.177, 6.321], [7.785, 9.451, 10.369], [3.864, 2.89, 11.059], [1.657, 3.068, 8.086], [7.347, 8.009, 8.01], [0.916, 2.965, 11.228], [7.085, 6.94, 10.411], [6.373, 9.893, 6.291], [3.258, 6.052, 13.006], [1.574, 4.222, 12.007], [0.246, 8.295, 10.497], [0.985, 2.749, 5.072], [1.237, 5.369, 5.199], [8.462, 0.608, 12.504], [6.233, 7.219, 5.818], [6.572, 4.59, 5.758], [0.334, 4.105, 5.769], [6.964, 6.32, 13.06], [8.709, 7.432, 14.794], [2.36, 8.063, 22.107], [0.596, 3.129, 23.923], [4.108, 6.949, 22.394], [5.854, 5.543, 21.908], [0.63, 6.671, 20.21], [3.968, 9.421, 19.579], [7.613, 0.322, 23.859], [5.84, 10.391, 19.799], [4.104, 3.133, 23.921], [0.603, 0.32, 23.865], [4.102, 1.698, 22.396], [0.71, 9.344, 19.879], [0.608, 6.946, 22.401], [9.471, 5.269, 19.828], [7.6, 3.132, 23.918], [5.717, 6.3, 18.081], [8.876, 3.646, 18.811], [7.614, 9.344, 20.158], [0.534, 1.375, 20.271], [9.351, 4.282, 23.496], [9.422, 1.256, 18.168], [5.706, 5.314, 19.869], [2.347, 0.286, 21.911], [9.378, 10.411, 19.741], [0.527, 3.74, 16.879], [7.556, 2.195, 18.105], [2.35, 4.281, 23.496], [2.308, 0.112, 19.764], [5.852, 2.814, 22.101], [0.129, 7.566, 14.741], [4.101, 5.573, 23.862], [0.598, 1.696, 22.394], [4.115, 8.381, 23.922], [4.094, 2.666, 18.612], [0.727, 4.155, 19.855], [5.853, 4.283, 23.49], [7.608, 8.382, 23.92], [5.859, 8.066, 22.099], [0.504, 7.852, 18.393], [4.154, 6.649, 20.243], [9.351, 5.542, 21.915], [2.437, 5.381, 19.804], [4.056, 5.778, 16.093], [9.361, 9.534, 23.492], [9.362, 8.064, 22.107], [2.364, 6.736, 18.247], [2.301, 1.607, 18.368], [4.086, 8.949, 16.337], [0.613, 8.379, 23.928], [6.137, 3.784, 18.537], [1.888, 5.108, 16.487], [0.397, 2.665, 18.493], [7.604, 1.698, 22.39], [5.861, 9.531, 23.491], [7.556, 6.283, 20.236], [1.8, 9.364, 17.498], [5.856, 0.289, 21.908], [7.599, 5.574, 23.868], [7.608, 6.949, 22.395], [4.105, 0.322, 23.864], [2.35, 2.81, 22.11], [9.357, 0.289, 21.904], [2.345, 5.538, 21.912], [0.556, 6.706, 16.463], [4.124, 1.36, 20.283], [6.14, 9.033, 18.089], [4.093, 4.065, 20.148], [0.602, 5.571, 23.873], [2.36, 9.532, 23.496], [7.507, 1.393, 20.012], [9.35, 2.816, 22.102], [5.634, 1.141, 18.171], [7.334, 1.235, 16.177], [7.39, 1.383, 14.073], [2.138, 9.456, 15.733], [5.849, 10.135, 16.305], [2.144, 4.404, 14.669], [2.27, 7.902, 14.968], [9.349, 9.052, 18.18], [3.202, 7.367, 11.428], [2.992, 0.063, 14.619], [7.688, 7.78, 18.591], [4.298, 7.246, 14.625], [5.518, 5.029, 11.489], [9.346, 6.52, 18.336], [0.512, 9.568, 15.213], [5.405, 4.744, 16.763], [6.689, 4.714, 15.84], [4.187, 7.87, 18.142], [5.565, 0.229, 14.291], [7.587, 2.294, 10.336], [2.769, 4.225, 18.12], [4.153, 8.673, 13.071]]}, "structure_after_r2SCAN": {"cell_angstrom": [10.5, 10.5, 29.0], "elements": "Si O Si O O O O O O Si O O Si O O O Si O O O Si O O O Si O O O O O Si O Si Si Si Si Si Si O O O O O Si Si O O O Si O O Si O Si Si O O Si O Si O O O O Si O O O O O Si O O O O Hf O O O O Hf O O Hf O Hf Hf O O O O O Hf O Hf O Hf O Hf Hf Hf O Hf O Hf O Hf O Hf O O Hf O O Hf O Hf O O O O O O Hf Hf Hf Hf O O O O Hf O O O O O O O O O Hf O O O O In V In O O O In O In In O O O V O In O O O O", "tags": "1101011001111011100000001111101011110001110010010010100110011011100100011222211212221212111121121112121222112221121122111211122112222222111122121111111111111111111111", "positions_angstrom": [[8.256, 2.856, 11.534], [9.839, 2.556, 11.546], [9.562, 9.841, 6.359], [1.26, 7.003, 10.827], [8.583, 8.67, 5.751], [4.826, 2.387, 16.317], [1.73, 1.523, 11.693], [3.155, 3.699, 7.914], [9.185, 4.072, 5.655], [1.761, 5.021, 13.086], [0.529, 6.036, 13.361], [3.264, 0.569, 9.722], [7.969, 7.92, 9.508], [2.905, 9.26, 7.647], [3.848, 8.51, 9.925], [5.584, 3.528, 9.335], [2.82, 9.545, 9.245], [1.441, 1.63, 7.35], [7.373, 2.01, 5.834], [2.531, 6.176, 7.364], [7.741, 3.559, 6.286], [5.068, 5.57, 7.644], [2.299, 7.861, 5.424], [6.284, 1.317, 8.105], [3.241, 1.322, 11.157], [1.192, 2.924, 9.599], [9.586, 7.72, 9.411], [6.21, 7.513, 14.875], [10.073, 8.878, 11.701], [8.574, 0.166, 7.376], [7.527, 7.242, 13.973], [7.752, 3.458, 7.941], [4.19, 9.938, 13.49], [6.828, 2.586, 8.952], [4.662, 4.087, 10.505], [8.551, 9.434, 11.906], [7.122, 0.737, 6.849], [2.515, 6.272, 5.747], [0.587, 4.054, 7.37], [4.018, 0.46, 12.278], [7.88, 8.539, 13.1], [3.661, 5.286, 9.85], [2.121, 0.061, 5.446], [1.067, 1.28, 5.781], [7.09, 5.556, 11.428], [4.037, 5.784, 5.27], [10.129, 0.573, 5.447], [1.262, 9.361, 9.714], [3.575, 5.255, 8.199], [0.416, 9.106, 6.871], [7.439, 2.799, 12.925], [7.108, 8.424, 6.45], [8.154, 4.427, 11.064], [5.492, 5.781, 6.084], [1.964, 9.177, 6.321], [7.759, 9.216, 10.486], [3.909, 2.82, 11.134], [1.657, 3.068, 8.086], [7.347, 8.009, 8.01], [0.861, 2.788, 11.167], [7.215, 6.707, 10.307], [6.373, 9.893, 6.291], [3.196, 5.822, 12.838], [1.427, 4.147, 11.805], [0.317, 8.209, 10.388], [0.985, 2.749, 5.072], [1.237, 5.369, 5.199], [8.472, 0.403, 12.491], [6.233, 7.219, 5.818], [6.572, 4.59, 5.758], [0.334, 4.105, 5.769], [7.275, 6.035, 12.956], [8.69, 6.97, 15.05], [2.506, 6.999, 21.89], [0.742, 2.065, 23.705], [4.254, 5.885, 22.177], [6.0, 4.478, 21.691], [0.8, 5.662, 20.03], [4.147, 8.434, 19.406], [7.759, -0.742, 23.642], [5.98, 9.426, 19.573], [4.25, 2.069, 23.704], [0.749, -0.744, 23.648], [4.248, 0.634, 22.179], [0.815, 8.375, 19.819], [0.754, 5.882, 22.184], [9.648, 4.308, 19.617], [7.746, 2.068, 23.701], [5.859, 5.418, 17.869], [9.044, 2.725, 18.583], [7.75, 8.351, 19.909], [0.697, 0.405, 20.018], [9.497, 3.218, 23.278], [9.548, 0.32, 17.963], [5.859, 4.359, 19.639], [2.493, -0.778, 21.694], [9.513, 9.46, 19.53], [0.807, 2.927, 16.73], [7.707, 1.308, 17.935], [2.496, 3.217, 23.279], [2.456, -0.844, 19.483], [5.998, 1.75, 21.884], [0.125, 7.163, 14.861], [4.247, 4.509, 23.645], [0.744, 0.632, 22.176], [4.261, 7.317, 23.705], [4.27, 1.764, 18.354], [0.927, 3.184, 19.581], [5.999, 3.219, 23.273], [7.754, 7.318, 23.703], [6.005, 7.002, 21.882], [0.677, 6.957, 18.332], [4.308, 5.653, 20.04], [9.497, 4.478, 21.698], [2.627, 4.409, 19.587], [4.166, 5.145, 15.841], [9.507, 8.47, 23.274], [9.508, 7.0, 21.89], [2.505, 5.871, 18.077], [2.468, 0.761, 18.115], [4.142, 8.294, 16.235], [0.759, 7.314, 23.711], [6.282, 2.877, 18.278], [2.033, 4.406, 16.315], [0.546, 1.709, 18.24], [7.75, 0.634, 22.172], [6.007, 8.467, 23.274], [7.71, 5.285, 20.013], [1.985, 8.628, 17.593], [6.002, -0.775, 21.691], [7.745, 4.51, 23.651], [7.754, 5.885, 22.178], [4.251, -0.742, 23.647], [2.496, 1.746, 21.893], [9.503, -0.776, 21.687], [2.491, 4.474, 21.695], [0.715, 6.016, 16.325], [4.25, 0.382, 20.035], [6.313, 8.159, 17.814], [4.259, 3.066, 19.956], [0.748, 4.507, 23.656], [2.506, 8.467, 23.279], [7.646, 0.419, 19.834], [9.496, 1.752, 21.885], [5.767, 0.234, 17.951], [7.498, 0.586, 16.017], [7.314, 1.114, 14.005], [2.263, 8.959, 15.78], [5.994, 9.403, 16.096], [2.016, 4.124, 14.398], [2.277, 7.486, 14.885], [9.539, 8.129, 17.968], [3.228, 7.196, 11.271], [3.055, -0.37, 14.705], [7.837, 6.846, 18.303], [4.286, 6.795, 14.449], [5.554, 4.982, 11.502], [9.528, 5.608, 18.176], [0.597, 9.125, 15.428], [5.464, 3.97, 16.479], [6.742, 4.03, 15.551], [4.35, 6.982, 17.882], [5.597, -0.172, 14.229], [7.573, 2.065, 10.276], [3.145, 3.462, 17.838], [4.136, 8.392, 12.98]]}, "run_times": ["melt and quench of 2 cells with the learned potential PET-MAD, 64 runs (166 atoms): 2,128 to 5,548 s each on 4 vCPUs (AMD EPYC, Intel Xeon).", "r²SCAN relaxation, 127 runs (166 atoms): 118 to 1,987 s each on 16 vCPUs (AMD EPYC, Intel Xeon).", "HSE06 single point, 4 runs (166 atoms): 522 to 996 s each on 16 vCPUs (AMD EPYC, Intel Xeon)."]}